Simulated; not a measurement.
{"formula": "MoNF3", "space_group": "P-1", "property": "Bader charges", "method": {"name": "r²SCAN+rVV10, with Bader's analysis of the density", "program": "our DFT code", "known_error": "In our tests on over 100 crystals, our DFT code's and VASP's mean charges of an element differed by 0.01 e in the median, and by about 0.3 e at most, in perchlorates, where our DFT code's match a calculation with all the electrons."}, "notes": ["Sites are numbered by element in the order of the structure's list, and are given only where an element's atoms differ by 0.05 e or more.", "A Bader charge is not an oxidation state: in a salt it's usually smaller, and in an alloy it also counts how the atoms share the space.", "Our own script averages the atoms' charges, and gives any maximum of the density on a bond between two like atoms of a non-metal or metalloid to those atoms.", "The remaining notes are on the crystal's structure and ground state.", "The gap of a halide in r²SCAN+rVV10 is typically 25 to 35% too narrow, by our tests."], "values": {"mean_charges_e": {"Mo": 2.74, "N": -0.91, "F": -0.61}, "charges_of_unlike_sites_e": {"F1": -0.57, "F2": -0.58, "F3": -0.68, "F4": -0.58, "F5": -0.59, "F6": -0.66}, "mean_basin_volumes_Å3": {"Mo": 9.6, "N": 16.1, "F": 15.3}}, "structure": {"cell": {"a": 5.237, "b": 7.851, "c": 7.93, "alpha": 67.55, "beta": 80.85, "gamma": 79.48}, "sites": [["Mo", "2i", -0.0101, 0.1323, 0.1379], ["Mo", "2i", 0.3176, 0.4709, 0.7175], ["N", "2i", 0.1895, 0.6906, 0.8126], ["N", "2i", 0.1722, 0.3104, 0.8956], ["F", "2i", 0.0521, 0.6, 0.5728], ["F", "2i", 0.1291, 0.0738, 0.6791], ["F", "2i", 0.218, 0.9041, 0.0267], ["F", "2i", 0.2942, 0.1063, 0.2399], ["F", "2i", 0.3721, 0.529, 0.1994], ["F", "2i", 0.5315, 0.6669, 0.4366]], "relaxed_in": "r²SCAN+rVV10", "starting_structure": "a calculated one from the Open Quantum Materials Database"}, "ground_state": {"method": "r²SCAN+rVV10", "program": "our DFT code", "energy_above_hull_meV_per_atom": 84, "magnetic_order": "none"}, "notes_on_the_results": {"notes": ["The basins leave out 3% of the cell, where the density is under 0.001 electrons per bohr³."]}, "run_times": {"this_property": ["Our DFT code, r²SCAN+rVV10 single point with Bader charges (20 atoms, 150 k-points): 29 s on 16 vCPUs (AMD EPYC)."]}}